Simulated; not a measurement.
{"formula": "KBa2LaF8", "space_group": "I-4m2", "property": "electric field gradients and quadrupole couplings", "method": {"name": "r²SCAN", "program": "dft", "known_error": "In our tests on 74 crystals, 83 quadrupole couplings of various elements lay typically 10% from the measured ones, and within 25% four times in five, though small ones can be far off."}, "notes": ["The gradients are for atoms at rest. Vzz is the tensor's principal value of largest size. A coupling is the size of eQVzz/h, for the isotope's tabulated quadrupole moment Q (Stone, IAEA, INDC(NDS)-0833, 2021). A site's number counts its element's sites in the structure's order.", "The remaining notes are on the crystal's structure and ground state.", "The gap of a halide in r²SCAN is typically 25 to 35% too narrow, by our tests."], "structure": {"cell": {"a": 6.04, "c": 12.164}, "sites": [["K", "2a", 0, 0, 0], ["Ba", "2b", 0, 0, 0.5], ["Ba", "2c", 0, 0.5, 0.25], ["La", "2d", 0, 0.5, 0.75], ["F", "16j", 0.2309, 0.2613, 0.6342]], "relaxed_in": "r²SCAN", "starting_structure": "a calculated one from the Alexandria database"}, "values": {"sites": {"K": {"Vzz_1e21_V_per_m2": -0.71, "asymmetry": 0.0, "isotope": "39K", "quadrupole_coupling_size_MHz": 1.03, "highest_NQR_line_MHz": 0.515}, "Ba1": {"Vzz_1e21_V_per_m2": -5.4, "asymmetry": 0.0, "isotope": "137Ba", "quadrupole_coupling_size_MHz": 30.8, "highest_NQR_line_MHz": 15.4}, "Ba2": {"Vzz_1e21_V_per_m2": 7.88, "asymmetry": 0.0, "isotope": "137Ba", "quadrupole_coupling_size_MHz": 45.0, "highest_NQR_line_MHz": 22.5}, "La": {"Vzz_1e21_V_per_m2": 0.57, "asymmetry": 0.0, "Vzz_axis": "along c", "isotope": "139La", "quadrupole_coupling_size_MHz": 2.83, "highest_NQR_line_MHz": 0.606}, "F": {"Vzz_1e21_V_per_m2": 1.56, "asymmetry": 0.34}}}, "ground_state": {"method": "r²SCAN", "program": "dft", "energy_above_hull_meV_per_atom": 12, "magnetic_order": "none"}, "run_times": {"this_property": ["r²SCAN single point with electric field gradients (12 atoms, 200 k-points): 21 s on 4 vCPUs (Intel Xeon)."]}}